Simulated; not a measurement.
{"formula": "Rb3PbZn2F9", "space_group": "P-3m1", "property": "orbital make-up of the electronic states", "method": {"name": "r²SCAN, with Löwdin's projections of the states", "program": "our DFT code", "known_error": "In our tests on 61 crystals, our DFT code and VASP agreed within 0.05 eV on a centre and 1 point on a share nine times in ten, but another choice of orbitals often changes a share by 10 to 60% of itself, and typically moves a centre by 0.1 eV, or by 0.3 for an early metal's d and 0.7 for a metal's p."}, "notes": ["Our DFT code projects the states on free atoms' orbitals, made orthogonal by Löwdin's method, and our own script averages over energy, so counts and shares are approximate.", "A shell's centre is the mean energy of the middle 80% of its filled states, over all its element's atoms, and its marks are the means around their 10% and 90% points. Its count includes its share of the bonds, so a formally empty shell has one too.", "What a shell has below the lowest energy that is counted, as in the 2s bands of N, O and F, is left out, so its count can be short.", "In our tests against measurement (in arXiv:1505.05245 and arXiv:2007.11150), r²SCAN put the d states of Zn and Cd 1.6 to 3.2 eV too high.", "Energies are from the valence-band top, and states are counted down to −12 eV, or −17 for Rb 4p, Pb 6s and Zn 3d. A shell may have gaps between its marks, so its centre is a mean and needn't be a level. Weight in a distant band can pull a mark far out, and the centre too.", "The shares of the highest filled and the lowest empty state are means over any states that are degenerate with them. Those within 0.3 eV can differ, since a flatter band nearby can outweigh that state.", "These states are calculated without spin–orbit coupling, which would split Pb 6p and Rb 4p.", "The remaining notes are on the crystal's structure and ground state.", "Without spin–orbit coupling, the gap in r²SCAN of a halide of Tl or Pb is typically about 10% too narrow.", "With spin–orbit coupling a gap in r²SCAN is usually too narrow, so it needn't be nearer the real one than the gap without."], "caution": "Some of these results are doubtful; see the notes after them.", "values": {"filled_shells": {"Rb 4p": {"electrons_per_atom": 6.0, "centre_eV": -9.05, "lower_mark_eV": -9.3, "upper_mark_eV": -8.7}, "Pb 6s": {"electrons_per_atom": 1.8, "centre_eV": -4.92, "lower_mark_eV": -7.5, "upper_mark_eV": -0.3}, "Pb 6p": {"electrons_per_atom": 0.7, "centre_eV": -4.19, "lower_mark_eV": -7.2, "upper_mark_eV": -2.2}, "Zn 3d": {"electrons_per_atom": 10.0, "centre_eV": -3.99, "lower_mark_eV": -5.4, "upper_mark_eV": -2.1}, "F 2p": {"electrons_per_atom": 5.8, "centre_eV": -3.19, "lower_mark_eV": -5.2, "upper_mark_eV": -2.1}}, "shares_within_0.3_eV_of_the_valence_band_top_percent": {"F 2p": 59, "Pb 6s": 26, "Zn 3d": 13, "the rest": 2}, "shares_within_0.3_eV_of_the_conduction_band_bottom_percent": {"Pb 6p": 23, "F 2p": 5, "Pb 6s": 1, "the rest": 71}, "shares_of_the_highest_filled_state_percent": {"F 2p": 60, "Pb 6s": 24, "Zn 3d": 15, "the rest": 1}, "shares_of_the_lowest_empty_state_percent": {"Pb 6p": 24, "F 2p": 3, "the rest": 72}}, "structure": {"cell": {"a": 6.051, "c": 7.641}, "sites": [["Rb", "1a", 0, 0, 0], ["Rb", "2d", "1/3", "2/3", 0.3127], ["Pb", "1b", 0, 0, 0.5], ["Zn", "2d", "1/3", "2/3", 0.852], ["F", "3e", 0.5, 0, 0], ["F", "6i", 0.1786, 0.8214, 0.6957]], "relaxed_in": "r²SCAN", "starting_structure": "a calculated one from the Alexandria database"}, "ground_state": {"method": "r²SCAN", "program": "our DFT code", "energy_above_hull_meV_per_atom": 22, "magnetic_order": "none"}, "notes_on_the_results": {"notes": ["The highest energy at which Rb 4p holds most of the states is −8.67 eV, and the next band begins 1.05 eV above that.", "The rest of the states lies in shells that aren't named, such as most elements' outer s, or in no orbital, as between the atoms. At the conduction-band bottom it is so large that the named shells are a poor description. Most metals' empty p shells aren't projected on, so their neighbours' counts and shares take in part of that weight."]}, "run_times": {"this_property": ["Our DFT code, r²SCAN single point with density of states (15 atoms, 100 k-points, 968-point k-mesh for the density of states): 23 s on 16 vCPUs (Intel Xeon)."]}}